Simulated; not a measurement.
{"formula": "Ta2Ru3Ga", "space_group": "P4/mmm", "property": "Mössbauer parameters", "of": {"nucleus": "99Ru"}, "method": {"name": "r²SCAN", "program": "dft", "known_error": "In our tests its isomer shifts missed 11 measured ones by 0.06 mm/s on average, of a range of 1.9."}, "notes": ["The parameters are for atoms at rest. Velocities are for the γ ray of 89.4 keV. The coupling is eQVzz, for the excited level's tabulated quadrupole moment Q of +231 mb (Stone, IAEA, INDC(NDS)-0833, 2021). A site's number counts its element's sites in the structure's order.", "The hyperfine field rests on the calculated magnetic order, leaves out its orbital and dipolar parts, which can be as large, and isn't given as a value. In our tests on two oxides, with parallel spins, it was 0.9 and 2.9 times the measured one.", "The isomer shift is against Ru metal, from the density at the nucleus by a straight line that is fitted to the measured shifts of 11 sites. Four of those are complex ions, which we calculated in salts of our own choice. We haven't compared this nucleus's calculated couplings with measured ones.", "Spin–orbit coupling is left out, which can move the gradients at and beside Ta. In our tests it moved some heavy elements' by next to nothing, and Bi's in Bi₂Se₃ by over half.", "The gradients are those of the magnetic state, whose order, uneven filling of the orbitals or slight distortion can give a site a gradient or an asymmetry that the structure's symmetry forbids.", "The remaining notes are on the crystal's structure and ground state.", "The magnetic orders were compared without spin–orbit coupling, which is strong on Ru, and can change which is lowest."], "caution": "The crystal's structure or ground state is in some doubt; see the notes after the results.", "structure": {"cell": {"a": 3.136, "c": 9.151}, "sites": [["Ta", "2g", 0, 0, 0.1737], ["Ru", "1c", 0.5, 0.5, 0], ["Ru", "2h", 0.5, 0.5, 0.3385], ["Ga", "1b", 0, 0, 0.5]], "relaxed_in": "r²SCAN", "starting_structure": "a guess, made by putting other elements into a known structure and scaling its cell"}, "values": {"sites": {"Ru1": {"isomer_shift_mm_per_s": 0.0, "quadrupole_coupling_mm_per_s": -0.17, "Vzz_1e21_V_per_m2": -2.23, "asymmetry": 0, "Vzz_axis": "along c", "contact_hyperfine_field_T": null}, "Ru2": {"isomer_shift_mm_per_s": -0.32, "quadrupole_coupling_mm_per_s": -0.42, "Vzz_1e21_V_per_m2": -5.47, "asymmetry": 0, "Vzz_axis": "along c (towards a neighbouring Ru)", "contact_hyperfine_field_T": null}}, "mean_isomer_shift_mm_per_s": -0.22}, "ground_state": {"method": "r²SCAN", "program": "dft", "energy_above_hull_meV_per_atom": 92, "magnetic_order": "antiferromagnetic", "kind_of_order_is_decided_in_this_method": false}, "notes_on_the_results": {"notes": ["At Ru1 the calculation gives a contact hyperfine field of size 0.1 T.", "At Ru2 the calculation gives a contact hyperfine field of size 0.2 T.", "By Löwdin's projections, Ru1's d orbitals hold 7.31 electrons, and dxy + dx²−y² − (dxz + dyz)/2 − dz² is 0.00, with z along the axis of Vzz; Ru2's d orbitals hold 7.43 electrons, and dxy + dx²−y² − (dxz + dyz)/2 − dz² is −0.05, with z along the axis of Vzz. These counts move charge from anions to cations, so they compare only between sites with like neighbours, and to about 0.03 electron. A positive imbalance makes Vzz more positive, but uneven p orbitals, which aren't counted, often outweigh it.", "The remaining notes are on the crystal's structure and ground state.", "The magnetic order is undecided, since the lowest states are too close to rank with confidence. DFT often gives a metal weak moments that the real one lacks, so this one's may not be real."]}, "run_times": {"this_property": ["r²SCAN single point with electric field gradients, 2 runs (12 atoms, spin-polarised): 31 s (484 k-points) and 89 s (1,024 k-points) on 16 vCPUs.", "r²SCAN single point (12 atoms, 484 k-points, spin-polarised): 38 s on 16 vCPUs (Intel Xeon).", "Together these used 42 vCPU-minutes."]}}